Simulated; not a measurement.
{"formula": "BaGaSnH", "space_group": "P3m1", "property": "dielectric response", "method": {"name": "r²SCAN perturbation theory, at 0 K", "program": "dft", "known_error": "In our tests against measurements, in r²SCAN, electronic permittivities of main-group and closed-shell compounds were typically 4% too high (65 crystals), and static ones from 20 to 40 were 16% off (20, mostly measured at room temperature)."}, "notes": ["In our tests on crystals that have gaps under 1.5 eV and no Pb or Bi, the electronic permittivity was up to 40% off.", "The indices and the reflectance, at normal incidence, hold well below the gap and above the vibrations, and the polarisability is by Clausius and Mossotti's relation. A single permittivity is a mean over directions, and the single index and the reflectance follow from the mean electronic permittivity. The principal indices are listed lowest first, and the birefringence is their spread.", "Tensors have x along a and y in the plane of a and b, and a Born tensor is that of the atom at its site's listed position, with a row for each direction of the field.", "The listed frequencies are harmonic, at Γ and transverse, with each degenerate set given once. Stability away from Γ wasn't calculated.", "The static permittivity is for a cell that keeps its shape, so it leaves out any part from a piezoelectric strain.", "The values leave out spin–orbit coupling.", "The remaining notes are on the crystal's structure and ground state.", "With spin–orbit coupling a gap in r²SCAN is usually too narrow, so it needn't be nearer the real one than the gap without."], "caution": "Some of these results are doubtful; see the notes after them.", "values": {"static_permittivity": 20.3, "electronic_permittivity": 15.6, "ionic_permittivity": 4.69, "refractive_index": 3.95, "principal_refractive_indices": [3.213, 4.273, 4.273], "birefringence": 1.06, "reflectance_below_the_gap": 0.355, "electronic_polarisability_Å3_per_formula_unit": 19.2, "static_permittivity_tensor": [[22.5, 0, 0], [0, 22.5, 0], [0, 0, 16.0]], "electronic_permittivity_tensor": [[18.3, 0, 0], [0, 18.3, 0], [0, 0, 10.3]], "born_charges_e": [{"site": "Ba", "mean": 2.28, "tensor": [[2.08, 0, 0], [0, 2.08, 0], [0, 0, 2.68]]}, {"site": "Ga", "mean": 1.17, "tensor": [[1.41, 0, 0], [0, 1.41, 0], [0, 0, 0.67]]}, {"site": "Sn", "mean": -1.83, "tensor": [[-1.97, 0, 0], [0, -1.97, 0], [0, 0, -1.54]]}, {"site": "H", "mean": -1.62, "tensor": [[-1.53, 0, 0], [0, -1.53, 0], [0, 0, -1.82]]}], "infrared_active_frequencies_cm-1": [91, 102, 202, 754, 1228], "permittivity_that_each_adds": [0.95, 1.52, 0.48, 1.38, 0.37], "other_optical_frequencies_cm-1": [136], "highest_polar_longitudinal_frequency_cm-1": 1292}, "structure": {"cell": {"a": 4.561, "c": 5.387}, "sites": [["Ba", "1a", 0, 0, 0], ["Ga", "1b", "1/3", "2/3", 0.4172], ["Sn", "1c", "2/3", "1/3", 0.5419], ["H", "1b", "1/3", "2/3", 0.0985]], "relaxed_in": "r²SCAN", "starting_structure": "a calculated one from the Materials Project"}, "ground_state": {"method": "r²SCAN", "program": "dft", "energy_above_hull_meV_per_atom": 0, "magnetic_order": "none"}, "notes_on_the_results": {"notes": ["The k-mesh may be coarse for the vibrations. It wasn't refined further, since a small error in their forces would change the static permittivity by under 4%.", "The least direct gap is only 0.55 eV in r²SCAN, whose gaps are usually too narrow, so the electronic permittivity and the figures that grow with it may be too large. In our tests r²SCAN's ε∞ was 7% above measurement in GaAs, but 29% in Cu₂O, whose band edge has d states.", "Of the 4.69 that the ions add to the mean permittivity, 1.52 comes from the vibration at 102 cm⁻¹ (kinetic energy 58% Ba, 30% Sn and 12% Ga), 1.38 from that at 754 cm⁻¹ (100% H) and 0.95 from that at 91 cm⁻¹ (58% Ba, 29% Sn and 14% Ga). The polar vibrations' mean frequency, weighted by what each adds and taken over inverse squares, is 131 cm⁻¹.", "The lowest optical vibration's kinetic energy is 58% Ba, 29% Sn and 14% Ga, and the highest one's 99% H.", "The remaining notes are on the crystal's structure and ground state.", "At its size, the gap in r²SCAN is typically 20 to 40% too narrow, by our tests, and can be under half the real one."]}, "run_times": {"this_property": ["r²SCAN DFPT Γ-point phonons, permittivity and Born charges with their ground state (4 atoms, 448 k-points, 1,183-point k-mesh for the density and further k-points of its own for the field's response): 34 s on 16 vCPUs (AMD EPYC)."]}}